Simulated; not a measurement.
{"formula": "SmN", "space_group": "Fm-3m", "property": "dielectric response", "method": {"name": "r²SCAN perturbation theory, at 0 K", "program": "our DFT code", "known_error": "In our tests against measurements, in r²SCAN, electronic permittivities of main-group and closed-shell compounds were typically 4% too high (65 crystals), but no tested crystal had 4f in the core without being an oxide."}, "notes": ["In our runs in r²SCAN the transverse optical mode of such rare-earth nitrides was soft, and imaginary in LaN, NdN and SmN, whose measured structures are cubic. Other calculations also find cubic LaN unstable at 0 K, but stable at 500 K (Chen et al., arXiv:2104.12879). So the real mode may be much stiffer at room temperature, and any value that rests on it is doubtful.", "The indices and the reflectance, at normal incidence, hold well below the gap and above the vibrations, and the polarisability is by Clausius and Mossotti's relation.", "The listed frequencies are harmonic, at Γ and transverse, with each degenerate set given once, and a negative one is imaginary. Stability away from Γ wasn't calculated.", "The remaining notes are on the crystal's structure and ground state.", "Sm is calculated as trivalent, with its 4f electrons held in the core, so their moment and levels are left out. Its PAW file is pslibrary's, regenerated with an added f projector that was set by agreement with VASP.", "Sm's empty 4f level may really lie below the conduction band, and narrow the gap."], "caution": "Some of these results are doubtful; see the notes after them.", "structure": {"cell": {"a": 5.054}, "sites": [["Sm", "4a", 0, 0, 0], ["N", "4b", 0.5, 0.5, 0.5]], "relaxed_in": "r²SCAN", "starting_structure": "a measured one from the Crystallography Open Database"}, "values": {"static_permittivity": null, "electronic_permittivity": 15.6, "ionic_permittivity": null, "refractive_index": 3.95, "principal_refractive_indices": [3.948, 3.948, 3.948], "birefringence": 0.0, "reflectance_below_the_gap": 0.355, "electronic_polarisability_Å3_per_formula_unit": 6.39, "static_permittivity_tensor": null, "electronic_permittivity_tensor": [[15.6, 0, 0], [0, 15.6, 0], [0, 0, 15.6]], "born_charges_e": [{"site": "Sm", "mean": 5.17}, {"site": "N", "mean": -5.17}], "infrared_active_frequencies_cm-1": [-99], "permittivity_that_each_adds": null, "other_optical_frequencies_cm-1": [], "highest_polar_longitudinal_frequency_cm-1": 441}, "ground_state": {"method": "r²SCAN", "program": "our DFT code", "energy_above_hull_meV_per_atom": 0, "magnetic_order_without_4f_moments": "none"}, "notes_on_the_results": {"notes": ["The least direct gap is only 0.37 eV in r²SCAN, whose gaps are usually too narrow, so the electronic permittivity and the figures that grow with it may be too large. In our tests r²SCAN's ε∞ was 7% above measurement in GaAs, but 29% in Cu₂O, whose band edge has d states.", "The static permittivity is too unsure to count as a result. A vibration at Γ is imaginary, at 99i cm⁻¹, so in r²SCAN the crystal would distort, unless zero-point motion or heat holds it. The ions' response holds only at a minimum. Moving the atoms along the vibration at 99i cm⁻¹ would lower the space group to I4mm, R3m or Imm2, or further, depending on how its components are combined. From the electrons and the real vibrations alone, the static permittivity would be 15.6. That leaves out a polar vibration that came out imaginary or at zero, so a real crystal's value may be far higher for a field along that vibration's dipole.", "With so narrow a gap the electronic permittivity can be far off.", "The structure's symmetry forbids piezoelectricity.", "The remaining notes are on the crystal's structure and ground state.", "In r²SCAN, a gap as narrow as this crystal's is often half the real one, or less."]}, "run_times": {"this_property": ["Our DFT code, r²SCAN DFPT Γ-point phonons, permittivity and Born charges with their ground state (2 atoms, 11×11×11 k-mesh, 14×14×14 non-uniform k-mesh for the field's response in a reduced basis): 39 s on 4 vCPUs (AMD EPYC)."]}}